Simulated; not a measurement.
{"formula": "Ba2HfTiO6", "space_group": "P4mm", "property": "point defect", "of": {"defect": "Al on Ti's site"}, "method": {"name": "HSE06 supercell at one k-point, with the atoms held where r²SCAN left them after a search in PBEsol, and corrected for its size", "program": "VASP 6.6.1, with our DFT code for the band gap and the permittivities, and pydefect 0.10.1 for the correction", "known_error": "Only two deep acceptors' levels were checked, which were 0.06 and 0.13 eV deeper than measured; it binds localised holes less deeply than our study in r²SCAN, by up to 2 eV in the widest gaps."}, "notes": ["Charges from +3 to −1 were calculated, in a supercell of 80 atoms whose images lie 11.5 Å apart. There, at one mean-value k-point, away from Γ, VASP relaxed 15 defect structures with PBEsol, and then, with r²SCAN, the best at each charge that the defect held. A relaxation stops, often at its first step in the second functional, once it is predicted to gain under 4 meV more in the first or 8 meV in the second, and that gain is counted. One that runs out of steps may have up to 50 meV left. The size correction (after Kumagai and Oba) uses a static permittivity of 24 to 56 by axis.", "VASP then ran HSE06 on three of the defect's structures and on the perfect cell, with the atoms held. Those are the states that were stable in r²SCAN or might become so, and the hybrid hasn't tested any other charge. The valence-band top is the perfect cell's highest level, moved by r²SCAN's step from its k-point to the true top, and the gap of 4.1 eV is HSE06's by our DFT code. These values leave out spin–orbit coupling, which hardly changes the ground state's gap.", "This Al has no valence electron left to give once the defect's charge is −1, so at +1 the further holes are on the host's atoms. Only the nearest neighbours are listed, so longer bonds may be left out.", "In such a compound of Ti, HSE06's gap may be too wide as well as too narrow, and the levels' depths err with it.", "The remaining notes are on the crystal's structure and ground state.", "The gap in r²SCAN is typically 20 to 30% too narrow, by our tests."], "caution": "Some of these results are doubtful; see the notes after them.", "values": {"host_band_gap_eV": 4.05, "stable_charges": [1, -1], "transition_levels": [{"charges": "+1/-1", "above_valence_band_eV": 0.81, "below_conduction_band_eV": 3.25}]}, "structure": {"cell": {"a": 5.75, "c": 4.173}, "sites": [["Ba", "2c", 0.5, 0, 0], ["Hf", "1a", 0, 0, 0.4912], ["Ti", "1b", 0.5, 0.5, 0.529], ["O", "1a", 0, 0, 0.9874], ["O", "1b", 0.5, 0.5, 0.9613], ["O", "4d", 0.257, 0.257, 0.4826]], "relaxed_in": "r²SCAN", "starting_structure": "a calculated one, made by putting other elements into a structure from the Materials Project or the Crystallography Open Database and relaxing it with the learned potential PET-OMat"}, "ground_state": {"method": "r²SCAN", "program": "our DFT code", "energy_above_hull_meV_per_atom": 2, "magnetic_order": "none"}, "notes_on_the_results": {"notes": ["As the Fermi level rises through the gap, the defect's charge goes from +1 to −1. (+1/−1) lies 0.81 eV above the valence-band top and 3.25 eV below the conduction-band bottom. It takes more than one electron at once (negative U), and there the charge 0 lies 0.17 eV higher.", "Counting from the valence-band top, the study from r²SCAN's energies, in the same gap, has (+1/0) unsettled at 0.45 eV; (0/−1) at 0.92 eV. That study's energy at a charge of 0 isn't plain r²SCAN's, whose self-interaction tends to spread a carrier. The trapped hole's energy is taken from its orbital, as calculated in the same structure without that carrier.", "At a charge of −1, it has 5 O at 1.90 to 1.97 Å, where Ti had 5 O at 1.80 to 1.99 Å. At a charge of +1, it has 6 O at 1.83 to 2.03 Å, where Ti had 5 O at 1.80 to 1.99 Å, and lies 0.5 Å off the site, and one O atom has moved 1.1 Å off its site, and two O have formed a bond of 1.54 Å.", "At a charge of +1, HSE06 leaves a force of 0.8 eV/Å, net of any in the perfect cell, on an atom, so that state might gain up to some tenths of an eV by relaxing. With self-interaction taken out, the study in r²SCAN traps a hole 0.92 eV from the valence-band top, at a charge of 0. Methods can differ by half an eV or more on such a carrier, even on one structure."]}, "run_times": {"this_property": ["Our DFT code, r²SCAN single point (10 atoms, 72 k-points): 6 s on 4 vCPUs (AMD EPYC 9R45).", "Our DFT code, HSE06 single point with band energies (10 atoms, 64 k-points, bands at 1 k-point): 40 s on 16 vCPUs (AMD EPYC).", "Our DFT code, r²SCAN single point with band energies (10 atoms, 175 k-points, bands at 4 k-points): 6 s on 4 vCPUs (AMD EPYC 9R45).", "Our DFT code, r²SCAN DFPT Γ-point phonons, permittivity and Born charges with their ground state (10 atoms, 175 k-points, further k-points of its own for the field's response): 68 s on 4 vCPUs (AMD EPYC 9R45).", "pydefect, finite-size charge corrections, 23 runs: 2 to 3 s each on 4 vCPUs, summing to 52 s.", "Its runs, timed or not, include those on the perfect crystal, and the semilocal search for the defect's structures."]}}